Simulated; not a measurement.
{"formula": "Cu2ZrSe3", "space_group": "C2/m", "property": "refractive index and optical absorption", "method": {"name": "r²SCAN by independent particles, moved to HSE06's gap, without excitons, local fields, phonons or spin–orbit coupling", "program": "our DFT code", "known_error": "In our tests on 54 crystals with direct gaps over 1.2 eV, it missed the refractive index measured below the gap by 3% on average, while Abbe numbers were about a quarter too high, and absorption near the edge was often only half the measured."}, "notes": ["The onsets share the error of HSE06's gap. In our tests on nine compounds of Cu with an early transition metal, HSE06 was usually too wide, by 0.3 eV on average, and in two such oxides of Ag it was within 0.25.", "Coordinates of k are in the reciprocal axes of the conventional cell.", "The remaining notes are on the crystal's structure and ground state.", "r²SCAN puts Cu's and Ag's filled d levels too high, so such a compound's gap is typically 0.6 to 1.1 eV too narrow, and can close."], "caution": "Some of these results are doubtful; see the notes after them.", "structure": {"cell": {"a": 19.284, "b": 3.878, "c": 6.869, "beta": 97.23}, "sites": [["Cu", "4i", 0.0459, 0, 0.1596], ["Cu", "4i", 0.2899, 0, 0.5619], ["Zr", "4i", 0.3527, 0, 0.9558], ["Se", "4i", 0.0826, 0, 0.8311], ["Se", "4i", 0.2459, 0, 0.2188], ["Se", "4i", 0.4153, 0, 0.6468]], "relaxed_in": "r²SCAN", "starting_structure": "a calculated one, made by putting other elements into a structure from the Materials Project or the Crystallography Open Database and relaxing it with the learned potential PET-OMat"}, "values": {"refractive_index_at_long_wavelengths": 3.12, "electronic_permittivity": 9.75, "refractive_index_at_589_nm": 3.63, "refractive_index_at_589_nm_by_polarisation": {"along b": 3.5, "at 4° from a": 3.53, "nearly perpendicular to the ab plane": 3.85}, "birefringence_at_long_wavelengths": 0.144, "birefringence_at_589_nm": 0.358, "abbe_number": null, "onset_of_direct_absorption_at_1_per_μm_eV": 1.4, "onset_above_band_gap_eV": 0.34, "onset_of_direct_absorption_at_10_per_μm_eV": 2.02, "direct_absorption_at_589_nm_per_μm": 11, "efficiency_of_an_ideal_solar_cell_0.5_μm_thick_by_direct_absorption_percent": 23.0}, "ground_state": {"method": "r²SCAN", "program": "our DFT code", "energy_above_hull_meV_per_atom": 0, "magnetic_order": "none"}, "repeats": [{"of": "an absorption spectrum", "report": ["Where the record gives no value, any figure that this repeat has for it isn't a value either.", "Optical spectrum by independent particles, in VASP with r²SCAN, on the structure that r²SCAN relaxed in our DFT code, without excitons, local fields, phonons or spin–orbit coupling. It takes from our DFT code what the highest bands add to ε₁. VASP's own direct gap at our DFT code's k-point is 0.69 eV, against 0.69 in our DFT code. VASP's spectrum is moved to the first run's gaps in HSE06, which weren't repeated here. VASP's usual k-meshes left some of the spectrum's values unsettled, so they are all from a denser run.", "It gives: Kane energy of the transition across the least direct gap, 0.01 eV; photon energy at which absorption reaches 1 per μm, 1.44 eV; height of the onset of absorption above the band gap, 0.38 eV; absorption coefficient at 589 nm, 11.90 per μm; spread of the onset of absorption between polarisations, 0.21 eV; refractive index at 589 nm, 3.65; electronic permittivity by independent particles, 9.74; long-wave birefringence by independent particles, 0.144; limiting solar efficiency of a film 500 nm thick, 21.9%.", "What follows moves so much on a coarser k-mesh that VASP's result doesn't count as converged, and so it is set aside: birefringence at 589 nm, 0.342 (0.423 on the coarser)."]}], "notes_on_the_results": {"notes": ["Every transition is moved up by 0.63 eV, which makes the least direct gap 1.31 eV, as in HSE06. The band gap in HSE06 is 1.06 eV, and without phonons nothing is absorbed between the two.", "The transition across r²SCAN's least direct gap, at the zone-boundary point k = (0, 0, 0.5), is weak: its Kane energy 2|p|²/m is 0.01 eV, as a mean over polarisations. The first transition at that point whose mean Kane energy is 1 eV or more lies 1.00 eV higher.", "Some polarisation reaches 1 per μm at 1.37 eV, and at 1.61 eV all of them do, a spread of 0.23 eV. The first polarisation lies along b and the last at 11° from c, 90° apart.", "Up to 8 eV, the mean ε₂, smoothed, has peaks of 11 at 3.1 eV, 8.3 at 4.6 eV and 7.9 at 6.0 eV.", "Light of 589 nm lies above the direct gap, so the index there is the real part of a complex one, which we haven't tested and which can change fast with the wavelength. The mean index rises by 0.1624 from 656 to 486 nm, for an Abbe number of 16.2, which doesn't count, since the crystal absorbs at or near those wavelengths.", "Sunlight (AM1.5G) offers 45.4 mA/cm² above the band gap of 1.06 eV, of which a film 500 nm thick on a mirror, with no reflection at its front, absorbs 33.1 by direct transitions. With only the radiative loss of a perfect absorber with that gap, a film's efficiency would be 23.0%."]}, "run_times": {"this_property": ["Our DFT code, HSE06 single point with band energies (12 atoms, 64 k-points, bands at 3 k-points): 46 s on 16 vCPUs (AMD EPYC).", "Our DFT code, r²SCAN single point with independent-particle optics, 2 runs (12 atoms, 135 k-points): 47 s (1 k-point for the optics, 28 empty bands) and 13 min (59 empty bands) on 4 vCPUs (AMD EPYC).", "Together these used 68 vCPU-minutes."]}}